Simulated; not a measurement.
{"material": "amorphous Zr₀.₈Ta₀.₂O₂.₁ on Si", "family": "amorphous insulators on silicon, germanium and other cubic channels", "design": {"channel": "Si", "host": "Zr", "guest": "Ta", "share": 0.2, "nitrogen": 0}, "what": "one cell of amorphous Zr₀.₈Ta₀.₂O₂.₁", "formula": "Ta6Zr24O63", "method": "Quenched from the melt with the learned potential PET-MAD, which also gave the vibrations, and relaxed with its cell in r²SCAN (our DFT code). The gap with vibrations is from one snapshot, so its difference from the gap at rest is noisy. A gap is at Γ. It passes over one filled level for every 20 anions, and up to as many empty ones that are spread over fewer than ten atoms. The optical permittivity is from r²SCAN in VASP.", "check_against_measurements": {"summary": "This method failed its check, against internal photoemission from one group on 12 channels and photoemission from seven groups on silicon. Between channels, a change in the insulator's conduction edge over the channel's valence edge was 0.68 eV off (root mean square), where 0.5 was allowed and predicting no change gives 0.70. A change of insulator was 0.69 eV off for electrons, against 0.64, and 0.87 for holes, against 0.92. Without silica, both were about twice as far off as predicting no change. Against internal photoemission, the conduction edges of insulators other than silica lay 0.5 eV too low on silicon, on average, and 0.5 eV too high on germanium. Barriers for holes were 0.7 eV too high on average, and Al₂O₃'s and HfO₂'s on silicon 0.9 to 2.3 eV too high. Nine of the alloy channels weren't compared, SiGe among them. The channel's gap, which the barrier for electrons subtracts, is unchecked, as are the density, the permittivity and the bonds.", "properties": {}}, "caveats": ["By our own rule, a cell is partly crystallised if its cations' strongest Bragg peak is over half a perfect crystal's. Glassy ones have 0.15 to 0.4 of it, and some lie between.", "The hybrid's gaps of these glasses can miss those of real films by about 2 eV either way. Silica's is 9.9 eV against a measured 8.9 (Afanas'ev and Stesmans, 2000)."], "quench_ps": 14.1, "partly_crystallised": false, "density_g_cm3": 5.793, "optical_permittivity_zz": 4.397, "gap_ev": {"r2scan": 3.882, "hse06": 4.97, "dielectric_dependent_pbe0": 5.525, "dielectric_dependent_pbe0_with_vibrations": 5.203}, "cations": {"Ta": {"anions_around": 6.667, "median_bond_angstrom": 2.033}, "Zr": {"anions_around": 6.458, "median_bond_angstrom": 2.143}}, "largest_force_left_ev_angstrom": 0.055, "structure_from_learned_potential": {"lattice_angstrom": [[10.784, 0.0, 0.0], [0.0, 10.784, 0.0], [0.0, 0.0, 10.784]], "sites_fractional": [["O", 0.4962, 0.237, 0.3806], ["O", 0.1465, 0.4316, 0.4259], ["O", 0.8102, 0.8788, 0.9627], ["Zr", 0.6011, 0.5019, 0.8199], ["Zr", 0.3401, 0.3709, 0.4276], ["Zr", 0.3253, 0.3897, 0.749], ["O", 0.1998, 0.5008, 0.6667], ["O", 0.9812, 0.5893, 0.7676], ["Zr", 0.5474, 0.629, 0.5183], ["O", 0.472, 0.0713, 0.5839], ["O", 0.22, 0.4762, 0.9047], ["Zr", 0.0099, 0.2691, 0.1315], ["Zr", 0.9529, 0.5939, 0.1807], ["Zr", 0.8891, 0.1068, 0.6706], ["O", 0.4066, 0.2198, 0.0664], ["O", 0.7177, 0.8656, 0.3369], ["O", 0.4268, 0.5751, 0.1084], ["Zr", 0.131, 0.6015, 0.5218], ["O", 0.9784, 0.9517, 0.3419], ["O", 0.9214, 0.2424, 0.7915], ["Ta", 0.6415, 0.9821, 0.957], ["O", 0.9573, 0.4245, 0.253], ["O", 0.502, 0.6875, 0.3039], ["O", 0.9382, 0.1223, 0.0326], ["O", 0.9232, 0.6542, 0.0067], ["O", 0.4763, 0.6039, 0.7068], ["O", 0.1121, 0.8118, 0.8719], ["Ta", 0.3199, 0.618, 0.2626], ["O", 0.7298, 0.7046, 0.5278], ["O", 0.1754, 0.3053, 0.0873], ["O", 0.6173, 0.8009, 0.05], ["O", 0.2151, 0.7319, 0.6618], ["O", 0.3504, 0.5658, 0.4501], ["O", 0.2172, 0.9949, 0.3163], ["O", 0.6701, 0.1694, 0.0128], ["Zr", 0.6297, 0.3275, 0.5087], ["Zr", 0.8422, 0.604, 0.6451], ["Ta", 0.7535, 0.694, 0.9887], ["O", 0.7378, 0.6511, 0.8129], ["O", 0.4209, 0.9424, 0.0102], ["O", 0.9958, 0.9788, 0.5674], ["Zr", 0.4228, 0.7909, 0.7386], ["O", 0.2733, 0.224, 0.7919], ["Zr", 0.6149, 0.0303, 0.6793], ["Zr", 0.9912, 0.955, 0.9649], ["O", 0.9933, 0.2191, 0.5445], ["O", 0.365, 0.4287, 0.2536], ["O", 0.9513, 0.4971, 0.5291], ["O", 0.6404, 0.0081, 0.1356], ["O", 0.1925, 0.0185, 0.9883], ["O", 0.2297, 0.9939, 0.55], ["Zr", 0.574, 0.858, 0.2352], ["Ta", 0.8048, 0.2492, 0.9206], ["O", 0.5822, 0.8735, 0.8046], ["O", 0.7955, 0.3288, 0.4212], ["O", 0.4786, 0.8006, 0.5632], ["O", 0.5246, 0.0894, 0.8493], ["O", 0.6218, 0.3472, 0.1801], ["O", 0.9771, 0.7317, 0.5643], ["O", 0.7675, 0.9572, 0.5935], ["O", 0.0835, 0.842, 0.0925], ["Ta", 0.9674, 0.3519, 0.4239], ["O", 0.7589, 0.6248, 0.1757], ["O", 0.7583, 0.0664, 0.8283], ["Zr", 0.1177, 0.8442, 0.2717], ["O", 0.8826, 0.3629, 0.0281], ["O", 0.0181, 0.2092, 0.3096], ["O", 0.6765, 0.4868, 0.6251], ["O", 0.6401, 0.5512, 0.997], ["O", 0.327, 0.7171, 0.9013], ["O", 0.2502, 0.2074, 0.4357], ["Zr", 0.3213, 0.4174, 0.0531], ["O", 0.179, 0.567, 0.1651], ["Zr", 0.5939, 0.5246, 0.199], ["O", 0.0124, 0.0106, 0.7906], ["Zr", 0.1409, 0.9075, 0.6881], ["O", 0.3013, 0.7869, 0.1707], ["O", 0.6995, 0.3512, 0.8311], ["O", 0.4463, 0.4112, 0.8914], ["O", 0.2003, 0.7111, 0.3764], ["Zr", 0.5498, 0.1799, 0.1764], ["Zr", 0.3736, 0.0656, 0.4326], ["Zr", 0.8563, 0.8497, 0.4618], ["Zr", 0.0903, 0.0801, 0.4349], ["O", 0.966, 0.7157, 0.3098], ["Ta", 0.2684, 0.8502, 0.0041], ["O", 0.442, 0.3639, 0.595], ["O", 0.7073, 0.1913, 0.6155], ["O", 0.4754, 0.0098, 0.2878], ["O", 0.589, 0.4842, 0.3948], ["Zr", 0.1471, 0.6266, 0.8207], ["O", 0.3077, 0.9413, 0.7853], ["Zr", 0.3476, 0.1063, 0.9124]]}, "structure_after_r2scan": {"lattice_angstrom": [[10.454, -0.242, -0.201], [-0.242, 10.905, -0.131], [-0.201, -0.131, 10.781]], "sites_fractional": [["O", 0.4909, 0.2423, 0.3766], ["O", 0.1456, 0.4307, 0.4325], ["O", 0.8118, 0.8792, 0.9663], ["Zr", 0.6065, 0.4964, 0.8162], ["Zr", 0.344, 0.3751, 0.4214], ["Zr", 0.3142, 0.384, 0.7446], ["O", 0.1919, 0.5021, 0.6706], ["O", 0.9763, 0.5681, 0.7853], ["Zr", 0.5532, 0.628, 0.5204], ["O", 0.4765, 0.0777, 0.5745], ["O", 0.2383, 0.4766, 0.9083], ["Zr", 0.0138, 0.2711, 0.131], ["Zr", 0.9518, 0.5932, 0.1961], ["Zr", 0.8882, 0.1032, 0.668], ["O", 0.398, 0.2022, 0.0489], ["O", 0.7019, 0.8733, 0.3432], ["O", 0.423, 0.5785, 0.1166], ["Zr", 0.1414, 0.6061, 0.5198], ["O", 0.9746, 0.9436, 0.3292], ["O", 0.9323, 0.2384, 0.7922], ["Ta", 0.6426, 0.981, 0.9593], ["O", 0.9533, 0.4222, 0.2549], ["O", 0.506, 0.6909, 0.3175], ["O", 0.9463, 0.1221, 0.0279], ["O", 0.9252, 0.6581, 0.0227], ["O", 0.4778, 0.5992, 0.7068], ["O", 0.1145, 0.8057, 0.8712], ["Ta", 0.3188, 0.6268, 0.2706], ["O", 0.7387, 0.696, 0.5182], ["O", 0.1818, 0.3164, 0.0839], ["O", 0.6165, 0.7972, 0.0579], ["O", 0.2292, 0.7244, 0.6674], ["O", 0.347, 0.5693, 0.4568], ["O", 0.2125, 0.0051, 0.3061], ["O", 0.6669, 0.173, 0.0129], ["Zr", 0.627, 0.3151, 0.5212], ["Zr", 0.8527, 0.6069, 0.6519], ["Ta", 0.7548, 0.6981, 0.9922], ["O", 0.7425, 0.6546, 0.8152], ["O", 0.4374, 0.9513, 0.0104], ["O", 0.9859, 0.982, 0.5551], ["Zr", 0.4188, 0.7763, 0.7429], ["O", 0.2594, 0.2169, 0.7754], ["Zr", 0.6066, 0.0002, 0.672], ["Zr", 0.0004, 0.9575, 0.9592], ["O", 0.9889, 0.2206, 0.5409], ["O", 0.322, 0.4451, 0.2515], ["O", 0.9518, 0.5058, 0.5263], ["O", 0.6534, 0.0114, 0.1402], ["O", 0.2024, 0.0173, 0.9786], ["O", 0.2224, 0.9865, 0.539], ["Zr", 0.5559, 0.8667, 0.2244], ["Ta", 0.8056, 0.2441, 0.9108], ["O", 0.5823, 0.8658, 0.8187], ["O", 0.7833, 0.3309, 0.4205], ["O", 0.5047, 0.8105, 0.5834], ["O", 0.5305, 0.0827, 0.8355], ["O", 0.5523, 0.3633, 0.1548], ["O", 0.9948, 0.7439, 0.5925], ["O", 0.7664, 0.9411, 0.6013], ["O", 0.0972, 0.8529, 0.0928], ["Ta", 0.9641, 0.3524, 0.4267], ["O", 0.7583, 0.631, 0.1862], ["O", 0.763, 0.062, 0.8302], ["Zr", 0.1228, 0.8405, 0.2748], ["O", 0.884, 0.3587, 0.0261], ["O", 0.0092, 0.2117, 0.3079], ["O", 0.6813, 0.4883, 0.6238], ["O", 0.6382, 0.5531, 0.9948], ["O", 0.3326, 0.72, 0.9135], ["O", 0.2472, 0.212, 0.4394], ["Zr", 0.3515, 0.3982, 0.0519], ["O", 0.1513, 0.6212, 0.1884], ["Zr", 0.5903, 0.5363, 0.2082], ["O", 0.0173, 0.0005, 0.7821], ["Zr", 0.1302, 0.8938, 0.6731], ["O", 0.3279, 0.7997, 0.1774], ["O", 0.7031, 0.3455, 0.82], ["O", 0.4547, 0.3938, 0.8802], ["O", 0.2246, 0.7341, 0.3939], ["Zr", 0.5435, 0.1748, 0.1653], ["Zr", 0.3696, 0.0743, 0.4249], ["Zr", 0.8512, 0.8471, 0.4544], ["Zr", 0.0818, 0.082, 0.4274], ["O", 0.9722, 0.7107, 0.3393], ["Ta", 0.2743, 0.8543, 0.0083], ["O", 0.4391, 0.3646, 0.5976], ["O", 0.7105, 0.1759, 0.6096], ["O", 0.4708, 0.0242, 0.2757], ["O", 0.5686, 0.4781, 0.3959], ["Zr", 0.1518, 0.618, 0.8275], ["O", 0.3112, 0.9339, 0.7754], ["Zr", 0.3484, 0.0993, 0.8811]]}, "run_times": ["r²SCAN and HSE06 on the channel's crystal in our DFT code (8 atoms): 26 s on 16 vCPUs (Intel Xeon).", "melt, quench and vibrations of the glass with PET-MAD, 6 runs (93 atoms): 1,764 to 1,951 s each on 4 vCPUs (AMD EPYC).", "r²SCAN relaxation of the glass in our DFT code, 6 runs (93 atoms): 109 to 373 s each on 16 vCPUs (AMD EPYC, Intel Xeon).", "levels of the glass in our DFT code, once with HSE06 and twice with dielectric-dependent PBE0, 6 runs (93 atoms): 173 to 375 s each on 16 vCPUs (AMD EPYC).", "melt and quench of the insulator on the channel with PET-MAD, 10 runs (228 atoms): 620 to 1,123 s each on 16 vCPUs (AMD EPYC, Intel Xeon).", "r²SCAN relaxation of the stack in our DFT code, 10 runs (228 atoms): 136 to 507 s each on 16 vCPUs (AMD EPYC, Intel Xeon)."]}